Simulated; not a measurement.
{"formula": "Sc2HfRh5B2", "space_group": "P4/mbm", "property": "relaxed structure and formation energy", "method": {"name": "r²SCAN", "program": "dft", "known_error": "On alloys and other crystals with few anions or none in our tests, it missed measured formation enthalpies by 0.05 eV per atom and volumes by 1.5% on average. Its competing phases and elements may have used any of our builds. Put on one zero, their energies agreed within 0.13 meV per atom in nine of ten, but about one magnetic run in fifty ended in another state."}, "notes": ["A learned potential took the relaxation's first steps, and DFT finished it. No distortion of lower symmetry was looked for, except any that an order of spins or orbitals brings, so the crystal may be unstable against one.", "The values with spin–orbit coupling rest on a further run, with no atom moved. All the others leave it out.", "The hull is built from a list of measured and predicted phases of these elements, in the same method. Most of those were relaxed by a learned potential and then loosely by DFT, which in a few left the potential's cell as it was.", "In our tests the cohesive energies of 22 transition metals missed by 0.4 eV per atom on average, and a compound carries its elements' errors in proportion.", "The states at the Fermi level are averaged over about 0.1 eV.", "A label such as Rh1 counts that element's sites, in the structure's order.", "The formation energy is relative to hcp Sc (ferromagnetic in r²SCAN, unlike the real metal; the moments lower that metal by about 40 meV per Sc atom), hcp Hf, fcc Rh and α-rhombohedral B.", "Our list of phases has no other structure of this formula, so none was compared."], "structure": {"cell": {"a": 9.398, "c": 3.159}, "sites": [["Sc", "4g", 0.1739, 0.6739, 0], ["Hf", "2a", 0, 0, 0], ["Rh", "2c", 0, 0.5, 0.5], ["Rh", "8j", 0.0718, 0.2227, 0.5], ["B", "4g", 0.379, 0.879, 0]], "relaxed_in": "r²SCAN", "before_relaxation": {"source": "a calculated one from the Alexandria database", "space_group": "P4/mbm", "cell": {"a": 9.45, "c": 3.184}, "sites": [["Sc", "4g", 0.1737, 0.6737, 0], ["Hf", "2a", 0, 0, 0], ["Rh", "2c", 0, 0.5, 0.5], ["Rh", "8j", 0.072, 0.222, 0.5], ["B", "4g", 0.3788, 0.8788, 0]]}}, "values": {"formation_energy_eV_per_atom": -0.944, "energy_above_hull_meV_per_atom": 16, "cohesive_energy_eV_per_atom": 6.34, "band_gap_eV": 0.0, "states_at_fermi_level_per_eV_per_atom": 0.19, "unenhanced_sommerfeld_coefficient_mJ_per_K2_per_mol_of_atoms": 0.45, "density_g_per_cm3": 9.58, "volume_Å3_per_atom": 13.95, "magnetic_order": "none", "formation_energy_with_spin_orbit_eV_per_atom": -0.944, "band_gap_with_spin_orbit_eV": 0.0, "states_at_fermi_level_with_spin_orbit_per_eV_per_atom": 0.19, "dimensions_of_bonding": 3, "is_polar": false, "nearest_neighbours_Å": {"Rh–B": 2.21, "Hf–Rh": 2.71, "Sc–B": 2.73}, "neighbours": {"Sc": "3 B (1 at 2.73 and 2 at 2.82 Å), 10 Rh (2 at 2.80, 4 at 2.90 and 4 at 2.96 Å), 2 Sc at 3.16 Å and 2 Hf at 3.47 Å", "Hf": "8 Rh at 2.71 Å, 2 Hf at 3.16 Å and 4 Sc at 3.47 Å", "Rh1": "4 B at 2.25 Å, 4 Rh at 2.69 Å and 4 Sc at 2.80 Å", "Rh2": "2 B at 2.21 Å (91° apart), 6 Rh (2 at 2.69 to 2.73 and 4 at 3.11 to 3.16 Å), 2 Hf at 2.71 Å and 4 Sc (2 at 2.90 and 2 at 2.96 Å)", "B": "6 Rh (4 at 2.21 and 2 at 2.25 Å) and 3 Sc (1 at 2.73 and 2 at 2.82 Å)"}, "lowest_mixture_of_other_formulas": [{"formula": "Sc3Rh5B2", "space_group": "P4/mbm", "share_of_atoms": 0.5, "formation_energy_eV_per_atom": -0.943, "structure_is_from": "the Materials Project"}, {"formula": "Hf2Rh6B", "space_group": "Fm-3m", "share_of_atoms": 0.3, "formation_energy_eV_per_atom": -0.913, "structure_is_by_analogy": true}, {"formula": "HfB2", "space_group": "P6/mmm", "share_of_atoms": 0.1, "formation_energy_eV_per_atom": -1.07, "structure_is_from": "the Materials Project"}, {"formula": "ScRh", "space_group": "Pm-3m", "share_of_atoms": 0.1, "formation_energy_eV_per_atom": -1.075, "structure_is_from": "the Materials Project"}], "energy_above_that_mixture_meV_per_atom": 16}, "notes_on_the_results": {"notes": ["No lower state came from starting with parallel spins.", "Its electrons could fill whole bands, but these overlap the next by at least 1.66 eV."]}, "run_times": {"relaxation_and_ground_state": ["The learned potential PET-MAD, first guess at the structure, which DFT may not use (20 atoms): 13 s on 4 vCPUs (Intel Xeon).", "r²SCAN single point, 4 runs (20 atoms): from 25 s (112 k-points, light settings) to 47 s (112 k-points, spin-polarised, light settings) on 4 vCPUs (Intel Xeon), summing to 2.5 min.", "r²SCAN single point (20 atoms, 324 k-points): 9 s on 16 vCPUs (AMD EPYC).", "r²SCAN relaxation (20 atoms, 144 k-points, 6 steps): 10 s on 16 vCPUs (AMD EPYC).", "r²SCAN single point with band energies (20 atoms, 162 k-points, bands at 108 k-points): 23 s on 16 vCPUs (Intel Xeon).", "r²SCAN single point with density of states (20 atoms, 81 k-points, 648-point k-mesh for the density of states): 11 s on 16 vCPUs (AMD EPYC).", "r²SCAN+SOC single point with density of states (20 atoms, 81 k-points, 648-point k-mesh for the density of states): 87 s on 16 vCPUs (Intel Xeon).", "Together these used 48 vCPU-minutes."]}}